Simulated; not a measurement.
{"formula": "Ti5Si3", "space_group": "I4/mcm", "property": "surface energy and work function", "of": {"face": "(1 1 0)", "terminations": ["2 Ti, with Ti2Si2 at 0.77 Å beneath it as cut", "Si, with Ti4Si2 at 1.20 Å beneath it as cut"]}, "method": {"name": "r²SCAN on a slab", "program": "dft", "known_error": "In our r²SCAN tests on four faces of Fe and Ni, work functions were 0.25 to 1.0 eV too low, and Fe's mean surface energy matched measurement; other magnets' are untested."}, "notes": ["The slab was started in the crystal's magnetic order, and no other was tried at the face.", "The surface stress is rough: in our test on one face of a metal, it went from 0.8 to 1.9 N/m with the mesh and the thickness.", "The moments are sizes, for each element's outermost atoms, however deep those lie. Each is within a sphere whose radius is about 0.4 of its atom's shortest bond, so a change in that bond at the face changes the value by that alone.", "The cut breaks 33.9 Ti–Ti (2.99 to 3.45 Å) and 26.3 Ti–Si (2.56 to 2.69 Å) bonds per nm², for the two new faces together.", "The slab's two sides differ, so its energy and stress are their means, and any pair of numbers is in the order of the terminations.", "The slab is bare and stoichiometric. A learned potential (PET-OMat) chose its cut and starting positions, from which r²SCAN relaxed it, with its middle held. A reconstruction may have been missed, and no other thickness was tried."], "caution": "The crystal's structure or ground state is in some doubt; see the notes after the results.", "structure": {"cell": {"a": 6.545, "c": 11.481}, "sites": [["Ti", "4c", 0, 0, 0], ["Ti", "16l", 0.1666, 0.6666, 0.1505], ["Si", "4a", 0, 0, 0.25], ["Si", "8h", 0.3706, 0.8706, 0]], "relaxed_in": "r²SCAN", "starting_structure": "a calculated one from the Alexandria database", "slab": {"atoms": 96, "thickness_A": 13.9, "surface_cell": {"a": 9.26, "b": 11.48, "gamma": 90.0}}}, "values": {"mean_surface_energy_J_per_m2": 2.25, "work_function_eV": [3.52, 4.55], "mean_tensile_surface_stress_averaged_over_directions_N_per_m": 1.3, "outer_atoms_move_out_from_slab_middle_A": [{"Ti": -0.17}, {"Si": -0.1}], "moment_within_spheres_of_topmost_atoms_μB": [{"Ti": 0.93}, {"Ti": 0.67}], "their_moment_within_spheres_in_the_crystal_μB": [{"Ti": 0.43}, {"Ti": 0.43}]}, "measured": ["Measured on Ti5Si3 (P63/mcm): work function 3.71 eV."], "ground_state": {"method": "r²SCAN", "program": "dft", "energy_above_hull_meV_per_atom": 47, "magnetic_order": "antiferromagnetic"}, "notes_on_the_results": {"notes": ["Another cut of this face gives 2.29 J/m², as the mean of its two sides.", "The remaining notes are on the crystal's structure and ground state.", "The crystal lies 47 meV per atom above another structure of this formula, a measured one (COD 1541130) in space group P6_3/mcm.", "DFT often gives a metal weak moments that the real one lacks, so this one's may not be real."]}, "run_times": {"this_property": ["The learned potential PET-OMat, first guess at the structure, which DFT may not use (32 atoms): 10 s on 4 vCPUs (AMD EPYC).", "The learned potential PET-OMat, screening and relaxations of candidate slabs, 5 runs: from 35 s (at most 96 atoms, 1 face) to 2.3 min (at most 96 atoms, 7 faces) on 16 vCPUs, summing to 6.7 min.", "r²SCAN relaxation in a fixed cell, 6 runs (spin-polarised, cell with vacuum): from 2.0 min (32 atoms, 36 k-points, 4 steps) to 12 min (96 atoms, 16 k-points, 7 steps) on 16 vCPUs (AMD EPYC), summing to 38 min.", "r²SCAN single point, 9 runs (spin-polarised): from 51 s (32 atoms, 486 k-points) to 11 min (64 atoms, 45 k-points, cell with vacuum) on 16 vCPUs (AMD EPYC), summing to 42 min.", "r²SCAN relaxation in a fixed cell, with its SCF unconverged (64 atoms, 18 k-points, spin-polarised, cell with vacuum, 2 steps): 61 min on 16 vCPUs (AMD EPYC).", "r²SCAN relaxation in a fixed cell, unfinished (64 atoms, 18 k-points, spin-polarised, cell with vacuum): 6.3 h on 32 vCPUs (AMD EPYC).", "Together these used 240 vCPU-hours.", "These runs were for 7 cuts of its faces together."]}}